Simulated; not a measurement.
{"formula": "AgPd2Te4", "space_group": "P2/m", "property": "optical response and colour of a metal", "method": {"name": "r²SCAN+rVV10", "program": "dft", "known_error": "In our tests on 21 metals, its reflectance near 633 nm missed the measured one by 4 percentage points in the median, but by 19 to 28 in copper, TiN and AuAl₂, and in an earlier test by 38 in VN."}, "notes": ["The spectrum is that of independent particles, without local fields or spin–orbit coupling. The free electrons' damping isn't calculated, but taken as 0.1 eV. The transitions between bands are smeared by 0.1 eV, and their lifetimes, which would smooth peaks and dips, are left out.", "A reflectance is a flat surface's at normal incidence, and the colour is that of its mirror reflection in daylight. They and ε are means over polarisations. The film is free-standing and has that mean ε, and the sunlight is AM1.5G. The sphere is far smaller than the wavelength, and a value for a range is a mean over photon energy.", "The lowest plasmon is taken as the first energy at which ε₁ rises through zero with an ε₂ under 2, or under 5 if that zero is sharp. The strongest peak of energy loss can lie far higher. Over 8 eV ε₁ often grazes zero, so the plasmon can be many eV wide, and another zero could have counted. Its energy hasn't been tested against measurement."], "values": {"unscreened_plasma_energy_of_free_electrons_eV": 3.44, "least_unscreened_plasma_energy_over_polarisations_eV": 3.14, "polarisation_of_plasmon_and_onset": "in the direction in which the crystal conducts best", "lowest_plasmon_eV": 16.26, "interband_onset_eV": null, "reflectance_percent": {"450 nm": 57, "550 nm": 61, "633 nm": 65, "650 nm": 65}, "permittivity_at_633_nm": {"ε1": -9.8, "ε2": 21}, "interband_ε2": {"0.5 eV": 41, "0.75 eV": 47, "1 eV": 45, "1.25 eV": 42, "1.5 eV": 31, "2 eV": 20, "3 eV": 7.1, "5 eV": 5.9}, "plasmonic_quality_−ε1/ε2_at_633_nm": 0.47, "colour_CIELAB": {"L*": 83, "a*": 1, "b*": 5, "C*": 5}, "sunlight_absorbed_by_an_opaque_piece_percent": 38, "daylight_through_a_10_nm_film_percent": 26, "width_of_hyperbolic_range_eV": 0.0, "absorption_of_a_small_sphere_in_water_um2_per_um3": {"400 to 700 nm": 23, "700 to 1350 nm": 4.1}, "mean_interband_ε2_from_800_to_2500_nm": 42}, "structure": {"cell": {"a": 5.594, "b": 4.087, "c": 7.52, "beta": 90.1}, "sites": [["Ag", "1a", 0, 0, 0], ["Pd", "1d", 0.5, 0, 0], ["Pd", "1h", 0.5, 0.5, 0.5], ["Te", "2m", 0.2109, 0, 0.3817], ["Te", "2n", 0.3015, 0.5, 0.8264]], "relaxed_in": "r²SCAN+rVV10", "starting_structure": "a calculated one from the Alexandria database"}, "ground_state": {"method": "r²SCAN+rVV10", "program": "dft", "energy_above_hull_meV_per_atom": 54, "magnetic_order": "none"}, "notes_on_the_results": {"notes": ["The free electrons' plasma energy is 3.44 eV (3.8 at 32° from c, 3.3 along b and 3.1 at 32° from a). The plasmon is given for light polarised in the direction in which the crystal conducts best. That polarisation's ε₁ first rises through zero at 0.54 eV, but with an ε₂ of 45 that is too damped to count as a plasmon. The lowest zero that is sharp, or has little loss, is the plasmon at 16.26 eV.", "Up to 8 eV, the mean ε₂ of the transitions between bands has local peaks of 47 at 0.8 eV and 7.4 at 5.6 eV. For light polarised in the direction in which the crystal conducts best, the ε₂ of the transitions between bands is already over 1 at 0.3 eV, the lowest energy that is looked at, so no onset is given. A clear window, in which it stays under 1 just above the plasmon, is looked for only where the plasmon lies under 5 eV.", "The absorption of a small sphere of it in water has no strong, clear peak between 0.5 and 5 eV, but rises to 56 μm² per μm³ by 5 eV. The sphere's plasmon needs ε₁ near −3.5 and a small ε₂.", "From 3.46 eV to 5.17 eV, ε₁ is negative for one polarisation and positive for another, and that is the widest of several such stretches. But to count as hyperbolic it has to be larger in size than ε₂ in both, and no such range is 0.05 eV wide. Within that stretch it comes nearest at 4.24 eV, where ε is −2.2 + 5.9i at 32° from a and 2.2 + 3.8i along b."]}, "run_times": {"this_property": ["r²SCAN+rVV10 single point with independent-particle optics (7 atoms, 336 k-points, 84-point k-mesh for the optics, 120 bands, k·p interpolation between the k-points): 30 s on 16 vCPUs (AMD EPYC)."]}}